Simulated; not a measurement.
{"formula": "V3W2Cr", "space_group": "Cmmm", "property": "magnetic ordering temperature, exchange couplings and magnons", "method": {"name": "r²SCAN linear response, with a classical Monte Carlo", "program": "The DFT code and UppASD 6.0.2"}, "notes": ["The spins are turned slightly, with all the electrons free to relax, and the energy is mapped on E = −Σ J e·e over pairs of unit vectors, so a positive J favours parallel spins.", "The Curie–Weiss temperature is much rougher than an ordering temperature, and can have the wrong sign where couplings compete.", "A coupling's neighbours are the number of such pairs that an atom of its first site has, on average.", "An element's sites are numbered as they come in the structure.", "The values leave out spin–orbit coupling.", "The remaining notes are on the crystal's structure and ground state.", "r²SCAN puts the magnetic metals Cr, Fe and Co too low in energy beside many of their compounds, so one that has been made can seem unstable, most of all where that element is among its competing phases.", "r²SCAN can give a metal moments that are too large, or that the real one lacks, and can choose the wrong order."], "caution": "Some of these results are doubtful; see the notes after them.", "structure": {"cell": {"a": 4.286, "b": 12.898, "c": 3.03}, "sites": [["V", "2a", 0, 0, 0], ["V", "4i", 0, 0.3355, 0], ["W", "4j", 0, 0.1654, 0.5], ["Cr", "2c", 0.5, 0, 0.5]], "relaxed_in": "r²SCAN", "starting_structure": "a calculated one from the Alexandria database"}, "values": {"neel_temperature_K": 420, "mean_field_temperature_K": 732, "curie_weiss_temperature_K": -785, "model_keeps_the_order": true, "magnon_bandwidth_meV": 586, "fastest_magnon_speed_km_per_s": 130, "slowest_magnon_speed_km_per_s": 55, "mean_spins_with_what_they_induce_μB": {"V1": 0.65, "V2": 0.3, "Cr": 1.72}, "chief_couplings": [{"pair": "V2–Cr", "distance_Å": 2.61, "neighbours": 2, "spins": "opposed", "J_meV": -28.6}, {"pair": "V2–Cr", "distance_Å": 5.02, "neighbours": 4, "spins": "opposed", "J_meV": 0.7}, {"pair": "V2–Cr", "distance_Å": 5.02, "neighbours": 2, "spins": "opposed", "J_meV": -0.4}, {"pair": "V1–Cr", "distance_Å": 2.62, "neighbours": 4, "spins": "opposed", "J_meV": -48.6}, {"pair": "V1–V2", "distance_Å": 3.02, "neighbours": 4, "spins": "parallel", "J_meV": -2.9}, {"pair": "V1–V1", "distance_Å": 3.03, "neighbours": 2, "spins": "parallel", "J_meV": -12.2}, {"pair": "V2–V2", "distance_Å": 3.03, "neighbours": 2, "spins": "parallel", "J_meV": -0.6}, {"pair": "Cr–Cr", "distance_Å": 3.03, "neighbours": 2, "spins": "parallel", "J_meV": 2.1}, {"pair": "Cr–Cr", "distance_Å": 4.29, "neighbours": 2, "spins": "parallel", "J_meV": -3.6}, {"pair": "Cr–Cr", "distance_Å": 5.25, "neighbours": 4, "spins": "parallel", "J_meV": -8.3}, {"pair": "Cr–Cr", "distance_Å": 7.44, "neighbours": 8, "spins": "opposed", "J_meV": -2.9}]}, "ground_state": {"method": "r²SCAN", "program": "dft", "energy_above_hull_meV_per_atom": 41, "magnetic_order": "antiferromagnetic"}, "notes_on_the_results": {"notes": ["In this calculation it is a metal. The moment on W (0.10 μB) counts as induced, and not as a spin. Induced moments are by Hirshfeld's partitioning.", "All of one atom's couplings add up to: V1 +173, V2 +57.3, Cr +284 meV. In such a sum each counts as positive where it favours this order. The model fades them out between 12 and 24 Å, and each sum is of the faded ones, though the chief couplings are given whole. In the model, parallel spins lie 164 meV per spin above this order, with the structure held.", "In the model this order is stable against every small turn, so no spiral, canting or other order lies lower.", "Pairs with the small moments of V1 and V2 carry 88% of the couplings. Such moments change their size as they turn, which the model leaves out, so the temperatures are rough.", "The magnons are from linear spin-wave theory without anisotropy. The higher magnons would be broadened by the electrons' spin flips.", "The response is on a k-mesh of 560 points, with a smearing of 0.1 eV.", "A metal's distant couplings converge slowly. In our test on 142 metals of up to 16 atoms, by the force theorem, a k-mesh 1.5 times as fine, with the couplings faded out by 36 Å, changed the mean-field temperature by a median 1%. It changed those stiffnesses and magnon speeds that we would give as values by a median 3%, and one in ten by over 14%, and it reversed the order's stability against small turns in 9 of the metals."]}, "run_times": {"this_property": ["r²SCAN single point (12 atoms, 100 k-points, spin-polarised, light settings): 12 s on 4 vCPUs (AMD EPYC).", "r²SCAN single point with exchange couplings (12 atoms, 560 k-points, spin-polarised): 14 min on 16 vCPUs (Intel Xeon).", "UppASD, classical Heisenberg Monte Carlo temperature scan with the model's ground state and spin waves (8 spins and 11,012 couplings per cell, supercells of some thousands of spins): 8.8 min on 4 vCPUs (AMD EPYC).", "Together these used 4.4 vCPU-hours."]}}